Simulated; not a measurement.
{"formula": "V4Co5", "space_group": "I4/mmm", "property": "electric field gradients and quadrupole couplings", "method": {"name": "r²SCAN", "program": "dft", "known_error": "In our tests on 74 crystals, none a known magnet or with a U, 83 quadrupole couplings lay typically 10% from the measured ones, but small ones can be far off, and in four salts with nearly degenerate d orbitals Fe's Mössbauer splittings were mostly 1.6 to 3 times too large."}, "notes": ["The gradients are for atoms at rest. Vzz is the tensor's principal value of largest size. A coupling is the size of eQVzz/h, for the isotope's tabulated quadrupole moment Q (Stone, IAEA, INDC(NDS)-0833, 2021). A site's number counts its element's sites in the structure's order.", "The gradients are those of the magnetic state, whose order, uneven filling of the orbitals or slight distortion can give a site a gradient or an asymmetry that the structure's symmetry forbids. Where it makes a site's atoms differ, the largest is given. An NQR line leaves out the hyperfine field of that order, which would split it.", "The remaining notes are on the crystal's structure and ground state.", "r²SCAN puts the magnetic metals Cr, Fe and Co too low in energy beside many of their compounds, so one that has been made can seem unstable, most of all where that element is among its competing phases.", "r²SCAN can give a metal moments that are too large, or that the real one lacks, and can choose the wrong order."], "caution": "Some of these results are doubtful; see the notes after them.", "structure": {"cell": {"a": 7.528, "c": 3.691}, "sites": [["V", "8i", 0.3154, 0, 0], ["Co", "2a", 0, 0, 0], ["Co", "8h", 0.338, 0.338, 0]], "relaxed_in": "r²SCAN", "starting_structure": "a calculated one from the Open Quantum Materials Database"}, "values": {"sites": {"V": {"Vzz_1e21_V_per_m2": -0.72, "asymmetry": 0.29, "Vzz_axis": "at right angles to c (towards a neighbouring Co)", "isotope": "51V", "quadrupole_coupling_size_MHz": 0.901, "highest_NQR_line_MHz": 0.191}, "Co1": {"Vzz_1e21_V_per_m2": -0.54, "asymmetry": 0.0, "isotope": "59Co", "quadrupole_coupling_size_MHz": 5.45, "highest_NQR_line_MHz": 1.17}, "Co2": {"Vzz_1e21_V_per_m2": 2.49, "asymmetry": 0.19, "isotope": "59Co", "quadrupole_coupling_size_MHz": 25.3, "highest_NQR_line_MHz": 5.4}}}, "ground_state": {"method": "r²SCAN", "program": "dft", "energy_above_hull_meV_per_atom": 117, "magnetic_order": "antiferromagnetic"}, "notes_on_the_results": {"notes": ["By Löwdin's projections, V's d orbitals hold 3.98 electrons, and dxy + dx²−y² − (dxz + dyz)/2 − dz² is −0.05, with z along the axis of Vzz. These counts move charge from anions to cations, so they compare only between sites with like neighbours, and to about 0.03 electron. A positive imbalance makes Vzz more positive, but uneven p orbitals, which aren't counted, often outweigh it.", "At Co1 and Co2, a coarser mesh of k-points may change the gradient by up to a quarter, or by 0.04 × 10²¹ V/m² where it is small."]}, "run_times": {"this_property": ["r²SCAN single point with electric field gradients, 2 runs (18 atoms, spin-polarised): 81 s (448 k-points) and 2.3 min (882 k-points) on 16 vCPUs (AMD EPYC).", "r²SCAN single point (18 atoms, 640 k-points, spin-polarised): 2.2 min on 16 vCPUs (AMD EPYC).", "Together these used 93 vCPU-minutes."]}}